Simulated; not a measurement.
{"formula": "Mg2FeO4", "space_group": "Cmmm", "property": "dielectric response", "method": {"name": "r²SCAN+U (U = 2.5 eV on Fe) finite displacements for the vibrations and the Born charges, by forces and Berry phases, and HSE06 perturbation theory for the electronic permittivity, at 0 K, in its magnetic order", "program": "dft", "known_error": "In our tests of this method on magnetic insulators in which HSE06 gave a value, most of them with a U, the electronic permittivity was typically 5% from the measured one (12 crystals, whose mean errors reached 10%), and the static one typically 7% (15, many measured at room temperature, whose mean errors reached 21%)."}, "notes": ["Perturbation theory here doesn't take r²SCAN with spin, so the electronic permittivity is HSE06's, on the same structure.", "The indices and the reflectance, at normal incidence, hold well below the gap and above the vibrations, and the polarisability is by Clausius and Mossotti's relation. A single permittivity is a mean over directions, and the single index and the reflectance follow from the mean electronic permittivity. The principal indices are listed lowest first, and the birefringence is their spread.", "Tensors have x along a and y in the plane of a and b, and a Born tensor is that of the atom at its site's listed position, with a row for each direction of the field. An element's sites are numbered in the structure's order.", "The listed frequencies are harmonic, at Γ and transverse, with each degenerate set given once. Stability away from Γ wasn't calculated.", "The remaining notes are on the crystal's structure and ground state.", "In our tests on oxides, the gap in r²SCAN with a U missed measured ones by 0.5 eV on average, and was about as often too wide as too narrow.", "r²SCAN+U can choose the wrong magnetic order, or give one to a crystal that really has none."], "structure": {"cell": {"a": 5.966, "b": 8.188, "c": 2.919}, "sites": [["Mg", "4e", 0.25, 0.25, 0], ["Fe", "2c", 0.5, 0, 0.5], ["O", "4g", 0.2914, 0, 0], ["O", "4j", 0, 0.2725, 0.5]], "relaxed_in": "r²SCAN+U (U = 2.5 eV on Fe)", "starting_structure": "a calculated one from the Alexandria database"}, "values": {"static_permittivity": 8.95, "electronic_permittivity": 4.33, "ionic_permittivity": 4.61, "refractive_index": 2.08, "principal_refractive_indices": [1.781, 1.963, 2.444], "birefringence": 0.663, "reflectance_below_the_gap": 0.123, "electronic_polarisability_Å3_per_formula_unit": 8.95, "static_permittivity_tensor": [[6.58, 0, 0], [0, 7.88, 0], [0, 0, 12.4]], "electronic_permittivity_tensor": [[3.17, 0, 0], [0, 3.85, 0], [0, 0, 5.97]], "born_charges_e": [{"site": "Mg", "mean": 1.95, "tensor": [[2.02, -0.89, 0], [-1.27, 1.92, 0], [0, 0, 1.91]]}, {"site": "Fe", "mean": 2.96, "tensor": [[1.29, 0, 0], [0, 2.95, 0], [0, 0, 4.65]]}, {"site": "O1", "mean": -1.71, "tensor": [[-1.28, 0, 0], [0, -1.12, 0], [0, 0, -2.73]]}, {"site": "O2", "mean": -1.72, "tensor": [[-1.39, 0, 0], [0, -2.27, 0], [0, 0, -1.5]]}], "infrared_active_frequencies_cm-1": [194, 266, 310, 382, 452, 456, 460, 503, 574, 618, 628], "permittivity_that_each_adds": [0.18, 0.18, 0.08, 0.36, 0.91, 1.56, 0.49, 0.39, 0.16, 0.1, 0.19], "other_optical_frequencies_cm-1": [267, 391, 402, 465, 490, 585, 613], "highest_polar_longitudinal_frequency_cm-1": 741}, "ground_state": {"method": "r²SCAN+U", "program": "dft", "energy_above_hull_meV_per_atom": 65, "magnetic_order": "antiferromagnetic"}, "notes_on_the_results": {"notes": ["Of the 4.61 that the ions add to the mean permittivity, 1.56 comes from the vibration at 456 cm⁻¹ (kinetic energy 65% O, 18% Fe and 17% Mg), 0.91 from that at 452 cm⁻¹ (74% Mg and 23% O) and 0.49 from that at 460 cm⁻¹ (77% O and 21% Mg). The lowest vibration that adds 0.1 or more is at 194 cm⁻¹ (67% Mg, 23% Fe and 10% O), and adds 0.18. The polar vibrations' mean frequency, weighted by what each adds and taken over inverse squares, is 407 cm⁻¹.", "The lowest optical vibration's kinetic energy is 67% Mg, 23% Fe and 10% O, and the highest one's 58% O, 26% Fe and 16% Mg.", "The structure's symmetry forbids piezoelectricity.", "For comparison, the crystal was relaxed again and calculated wholly in PBEsol, with a U of 3.5 eV on Fe. Its volume there is 0.3% larger. Its gap on the k-mesh is then 1.69 eV. That gives a mean electronic permittivity of 4.91 and a static one of 9.57, with the lowest vibration at 187 cm⁻¹. That relaxation, and any run in PBEsol with phonons or Berry phases, count in this record's times, but not in its values."]}, "run_times": {"this_property": ["r²SCAN+U finite-difference Γ-point phonons with their ground state (14 atoms, 128 k-points, spin-polarised): 3.1 min on 16 vCPUs (Intel Xeon).", "r²SCAN+U single point with Berry-phase polarisation, 4 runs (14 atoms, 180 k-points, spin-polarised): 18 to 41 s each on 4 vCPUs (Intel Xeon), summing to 2.2 min.", "r²SCAN+U single point with Berry-phase polarisation, 7 runs (14 atoms, 180 k-points, spin-polarised): 15 to 63 s each on 16 vCPUs (Intel Xeon), summing to 4.4 min.", "HSE06 single point (14 atoms, 36 k-points, spin-polarised): 55 s on 16 vCPUs (AMD EPYC).", "HSE06 DFPT permittivity and Born charges with their ground state (14 atoms, 36 k-points, further k-points of its own for the field's response, spin-polarised): 4.6 min on 16 vCPUs (Intel Xeon).", "PBEsol+U single point, 5 runs (14 atoms, spin-polarised): from 4 s (60 k-points) to 13 s (300 k-points) on 4 vCPUs, summing to 33 s.", "PBEsol+U search for the lowest filling of the orbitals, 2 runs (14 atoms, 3×3×3 k-mesh, spin-polarised, light settings): 4 to 11 s each on 4 vCPUs (Intel Xeon).", "PBEsol+U relaxation (14 atoms, 60 k-points, spin-polarised, 5 steps): 10 s on 4 vCPUs (AMD EPYC 9R45).", "PBEsol+U single point with band energies, 3 runs (14 atoms, 300 k-points, spin-polarised): from 17 s (bands at 6 k-points) to 29 s (bands at 77 k-points) on 4 vCPUs (Intel Xeon), summing to 68 s.", "PBEsol+U DFPT Γ-point phonons, permittivity and Born charges with their ground state (14 atoms, 128 k-points, 512-point k-mesh for the field's response in a reduced basis, 2,160-point k-mesh for the sum of the electric susceptibility, spin-polarised): 14 min on 16 vCPUs (Intel Xeon).", "Together these used 7.6 vCPU-hours."]}}